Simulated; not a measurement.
{"formula": "La3TaO7", "space_group": "Cmmm", "property": "spin–orbit splittings at the band edges", "method": {"name": "r²SCAN with spin–orbit coupling", "program": "dft", "known_error": "In our tests on 11 semiconductors with no atom heavier than tellurium, r²SCAN's split-off energies were typically 5% under the measured ones (in Carrier and Wei, arXiv:cond-mat/0403409), while its gaps are usually too narrow, and its spin splittings have had only one test against measurement (Sakano et al., arXiv:1205.3005)."}, "notes": ["The bands, and so the gap, were made self-consistent with spin–orbit coupling, with no atom moved.", "The crystal has an inversion, which with time reversal keeps every level twofold, so no band's spins are split.", "Coordinates of k are in the reciprocal axes of the conventional cell.", "The remaining notes are on the crystal's structure and ground state.", "In a wide-gap oxide of Ti, V, Nb, Ta, Mo or W, the gap in r²SCAN is typically 0 to 15% below the measured edge of absorption, by our tests.", "With spin–orbit coupling a gap in r²SCAN is usually too narrow, so it needn't be nearer the real one than the gap without."], "structure": {"cell": {"a": 7.689, "b": 11.12, "c": 3.957}, "sites": [["La", "2a", 0, 0, 0], ["La", "4f", 0.25, 0.25, 0.5], ["Ta", "2b", 0.5, 0, 0], ["O", "2c", 0.5, 0, 0.5], ["O", "4j", 0, 0.1301, 0.5], ["O", "8p", 0.1905, 0.377, 0]], "relaxed_in": "r²SCAN", "starting_structure": "a calculated one from the Alexandria database"}, "values": {"r²SCAN_gap_without_the_coupling_eV": 4.09, "r²SCAN_gap_with_the_coupling_eV": 3.99, "valence_top_at": "zone-boundary point k = (0, 0, 0.5)", "conduction_bottom_at": "Γ", "valence_spin_splitting_meV": 0, "valence_spin_splitting_coefficient_α_eV_Å": 0, "conduction_spin_splitting_meV": 0, "conduction_spin_splitting_coefficient_α_eV_Å": 0}, "measured": ["Measured on La3TaO7 (orthorhombic weberite, Cmcm): band gap 4.6 eV."], "ground_state": {"method": "r²SCAN", "program": "dft", "energy_above_hull_meV_per_atom": 25, "magnetic_order": "none"}, "notes_on_the_results": {"notes": ["Without the coupling, neither edge is a threefold level that lies clear of the other bands, so no split-off energy is given.", "The remaining notes are on the crystal's structure and ground state.", "The crystal lies 25 meV per atom above another structure of this formula, one from the Materials Project in space group Cmcm."]}, "run_times": {"this_property": ["r²SCAN+SOC single point with band energies (11 atoms, 54 k-points, with a search for the band edges over many further k-points): 12 s on 16 vCPUs (AMD EPYC)."]}}